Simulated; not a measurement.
{"formula": "Sr2Pt4Zn3Ga", "space_group": "P-4m2", "property": "optical response and colour of a metal", "method": {"name": "r²SCAN", "program": "our DFT code", "known_error": "In our tests on 21 metals, its reflectance near 633 nm missed the measured one by 4 percentage points in the median, but by 19 to 28 in copper, TiN and AuAl₂, and in an earlier test by 38 in VN."}, "notes": ["The spectrum is that of independent particles, without local fields or spin–orbit coupling. The free electrons' damping isn't calculated, but taken as 0.1 eV. The transitions between bands are smeared by 0.1 eV, and their lifetimes, which would smooth peaks and dips, are left out.", "A reflectance is a flat surface's at normal incidence, and the colour is that of its mirror reflection in daylight. They and ε are means over polarisations. The film is free-standing and has that mean ε, and the sunlight is AM1.5G. The sphere is far smaller than the wavelength, and a value for a range is a mean over photon energy.", "The lowest plasmon is taken as the first energy at which ε₁ rises through zero with an ε₂ under 2, or under 5 if that zero is sharp. The strongest peak of energy loss can lie far higher. Over 8 eV ε₁ often grazes zero, so the plasmon can be many eV wide, and another zero could have counted. Its energy hasn't been tested against measurement."], "values": {"unscreened_plasma_energy_of_free_electrons_eV": 4.27, "least_unscreened_plasma_energy_over_polarisations_eV": 3.2, "polarisation_of_plasmon_and_onset": "across c", "lowest_plasmon_eV": 11.51, "interband_onset_eV": null, "reflectance_percent": {"450 nm": 52, "550 nm": 64, "633 nm": 64, "650 nm": 64}, "permittivity_at_633_nm": {"ε1": -9.4, "ε2": 18}, "interband_ε2": {"0.5 eV": 59, "0.75 eV": 43, "1 eV": 36, "1.25 eV": 32, "1.5 eV": 26, "2 eV": 18, "3 eV": 9.0, "5 eV": 4.7}, "plasmonic_quality_−ε1/ε2_at_633_nm": 0.51, "colour_CIELAB": {"L*": 83, "a*": -2, "b*": 9, "C*": 9}, "sunlight_absorbed_by_an_opaque_piece_percent": 36, "daylight_through_a_10_nm_film_percent": 29, "width_of_hyperbolic_range_eV": 0.0, "absorption_of_a_small_sphere_in_water_um2_per_um3": {"400 to 700 nm": 22, "700 to 1350 nm": 4.8}, "mean_interband_ε2_from_800_to_2500_nm": 37}, "structure": {"cell": {"a": 4.322, "c": 10.426}, "sites": [["Sr", "2g", 0, 0.5, 0.2417], ["Pt", "1a", 0, 0, 0], ["Pt", "1b", 0.5, 0.5, 0], ["Pt", "2g", 0, 0.5, 0.6274], ["Zn", "1c", 0.5, 0.5, 0.5], ["Zn", "2g", 0, 0.5, 0.8703], ["Ga", "1d", 0, 0, 0.5]], "relaxed_in": "r²SCAN", "starting_structure": "a calculated one from the Alexandria database"}, "ground_state": {"method": "r²SCAN", "program": "our DFT code", "energy_above_hull_meV_per_atom": 11, "magnetic_order": "none"}, "repeats": [{"of": "a metal's optical spectrum", "report": ["Where the record gives no value, any figure that this repeat has for it isn't a value either.", "Optical spectrum by independent particles, in VASP with r²SCAN, on the structure that r²SCAN relaxed in our DFT code, without local fields or spin–orbit coupling. It takes from our DFT code what the highest bands add to ε₁. The free electrons' damping isn't calculated, but taken as 0.1 eV. VASP smears the transitions by 0.25 eV, against 0.1 in our DFT code, so more of the lowest ones' absorption can show at 0.5 eV.", "The free electrons' plasma energy is 4.13 eV (4.5 across c and 3.2 along c). The plasmon is given for light polarised across c, where the crystal conducts best. That polarisation's ε₁ first rises through zero at 6.26 eV, but with an ε₂ of 3.1 that is too damped to count as a plasmon. With such a loss a zero counts only if its width is under a fifth of its energy, and this one's width is more than that energy. The lowest zero that is sharp, or has little loss, is the plasmon at 11.45 eV.", "The transitions between bands give a mean ε₂ of 65 at 0.5 eV, 36 at 1 eV, 18 at 2 eV, 8.9 at 3 eV and 4.6 at 5 eV. For light polarised across c, their ε₂ is already over 1 at 0.3 eV, the lowest energy that is looked at, so no onset is given. A clear window, in which it stays under 1 just above the plasmon, is looked for only where the plasmon lies under 5 eV.", "At 633 nm (1.96 eV) the mean ε is −9.1 + 18i, so that −ε₁/ε₂ is 0.49, and a flat surface reflects 63%, as a mean over polarisations. By axis it reflects 60% across c and 69% along c, a contrast of 9 points.", "It reflects 53% at 450 nm, 62% at 550 nm and 63% at 650 nm. In daylight that is a lightness L* of 83, with a* = −1 (red is positive and green negative) and b* = 8 (yellow is positive and blue negative), for a chroma of 8.", "An opaque piece absorbs 36% of sunlight (AM1.5G), and a free film 10 nm thick, with its ε averaged over directions, would pass 28% of daylight.", "A sphere of it in water, far smaller than the wavelength, has a cross-section for absorption, in μm² for each μm³, of 22 from 400 to 700 nm and 4.8 from 700 to 1350 nm, as means over photon energy. It has no strong, clear peak between 0.5 and 5 eV, but rises to 93 by 5 eV. The sphere's plasmon needs ε₁ near −3.5 and a small ε₂.", "From 800 to 2500 nm the transitions between bands give a mean ε₂ of 39. Within that range their ε₂ is 65 at 0.5 eV, 47 at 0.75 eV, 36 at 1 eV, 31 at 1.25 eV and 27 at 1.5 eV.", "From 6.27 eV to 7.16 eV, ε₁ is negative for one polarisation and positive for another, and that is the widest of several such stretches. But to count as hyperbolic it has to be larger in size than ε₂ in both, and no such range is 0.05 eV wide. Within that stretch it comes nearest at 6.68 eV, where ε is 0.30 + 2.8i across c and −0.34 + 3.3i along c.", "These values are from the mean of the spectra on several k-meshes, whose plasma energies are 4.1, 4.1 and 4.2 eV."]}], "notes_on_the_results": {"notes": ["The free electrons' plasma energy is 4.27 eV (4.7 across c and 3.2 along c). The plasmon is given for light polarised across c, where the crystal conducts best. That polarisation's ε₁ first rises through zero at 6.15 eV, but with an ε₂ of 3.1 that is too damped to count as a plasmon. With such a loss a zero counts only if its width is under a fifth of its energy, and this one's width is 5.48 eV. The lowest zero that is sharp, or has little loss, is the plasmon at 11.51 eV.", "For light polarised across c, the ε₂ of the transitions between bands is already over 1 at 0.3 eV, the lowest energy that is looked at, so no onset is given. A clear window, in which it stays under 1 just above the plasmon, is looked for only where the plasmon lies under 5 eV.", "At 633 nm, by axis, ε is −6.4 + 18i across c and −15 + 19i along c. Depending on the polarisation, it reflects 60% across c and 71% along c, a contrast of 11 points.", "The absorption of a small sphere of it in water has no strong, clear peak between 0.5 and 5 eV, but rises to 94 μm² per μm³ by 5 eV. The sphere's plasmon needs ε₁ near −3.5 and a small ε₂.", "From 6.16 eV to 7.12 eV, ε₁ is negative for one polarisation and positive for another, and that is the widest of several such stretches. But to count as hyperbolic it has to be larger in size than ε₂ in both, and no such range is 0.05 eV wide. Within that stretch it comes nearest at 6.96 eV, where ε is 0.73 + 2.7i across c and −0.32 + 3.1i along c."]}, "run_times": {"this_property": ["Our DFT code, r²SCAN single point with independent-particle optics (10 atoms, 294 k-points, 147-point k-mesh for the optics, 160 bands, k·p interpolation between the k-points): 2.5 min on 4 vCPUs (AMD EPYC)."]}}